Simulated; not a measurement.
{"formula": "CsRb3Br4", "space_group": "Pm-3m", "property": "band gap", "method": {"name": "HSE06, without phonons or spin–orbit coupling, but for the values that name the coupling", "program": "dft"}, "notes": ["The change that spin–orbit coupling makes to the gap is from HSE06 made self-consistent with it."], "caution": "The crystal's structure or ground state is in some doubt; see the notes after the results.", "structure": {"cell": {"a": 6.96}, "sites": [["Cs", "1a", 0, 0, 0], ["Rb", "3c", 0, 0.5, 0.5], ["Br", "1b", 0.5, 0.5, 0.5], ["Br", "3d", 0.5, 0, 0]], "relaxed_in": "r²SCAN+rVV10", "starting_structure": "a calculated one from the Open Quantum Materials Database"}, "values": {"band_gap_eV": 5.39, "gap_type": "direct", "valence_top_at": "Γ", "conduction_bottom_at": "Γ", "least_direct_gap_eV": 5.39, "band_gap_with_spin_orbit_eV": 5.23, "least_direct_gap_with_spin_orbit_eV": 5.23}, "ground_state": {"method": "r²SCAN+rVV10", "program": "dft", "energy_above_hull_meV_per_atom": 24, "band_gap_eV": 4.71, "magnetic_order": "none"}, "notes_on_the_results": {"notes": ["The remaining notes are on the crystal's structure and ground state.", "The crystal's relaxation began in space group Pm with 8 atoms in the primitive cell, and ended within 0.03 Å of the higher symmetry of space group Pm-3m.", "Another structure of this formula, one from Alexandria in space group Cmmm, lies 5 meV per atom below the crystal."], "on_the_method": {"known_error": "In our tests on ten ionic halides to which it gave 4 to 6 eV, HSE06 was 1.1 to 2.6 eV narrower than the measured band gap."}}, "run_times": {"this_property": ["HSE06 single point with band energies, 2 runs (8 atoms): 22 s (16 k-points, bands at 5 k-points) and 52 s (3×3×3 k-mesh, bands at 8 k-points) on 16 vCPUs (Intel Xeon).", "r²SCAN+SOC single point with band energies (8 atoms, 3×3×3 k-mesh, with a search for the band edges over many further k-points): 14 s on 16 vCPUs (Intel Xeon).", "HSE06+SOC single point (8 atoms, 16 k-points): 74 s on 16 vCPUs (Intel Xeon).", "r²SCAN single point, 2 runs (8 atoms): 16 s (36 k-points) and 28 s (108 k-points) on 4 vCPUs (Intel Xeon).", "r²SCAN single point with band energies (8 atoms, 36 k-points, bands at 84 k-points): 11 s on 16 vCPUs (Intel Xeon).", "r²SCAN single point with band energies (8 atoms, 36 k-points, bands at 20 k-points): 19 s on 4 vCPUs (Intel Xeon).", "Together these used 50 vCPU-minutes."]}}